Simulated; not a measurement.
{"formula": "Pd2NiAl", "space_group": "I4/mmm", "property": "electric field gradients and quadrupole couplings", "method": {"name": "r²SCAN", "program": "our DFT code", "known_error": "In our tests on 74 crystals, none a known magnet or with a U, 83 quadrupole couplings lay typically 10% from the measured ones, but small ones can be far off, and in four salts with nearly degenerate d orbitals Fe's Mössbauer splittings were mostly 1.6 to 3 times too large."}, "notes": ["The gradients are for atoms at rest. Vzz is the tensor's principal value of largest size. A coupling is the size of eQVzz/h, for the isotope's tabulated quadrupole moment Q (Stone, IAEA, INDC(NDS)-0833, 2021).", "The gradient at Pd is what is left of large parts that cancel. In our repeats of gradients over 0.3 × 10²¹ V/m² that passed our other checks, our DFT code's and VASP's sizes differed by over a quarter at 3 of 36 sites of Pd and 12 of 55 of Pt.", "The gradient at Ni is less sure than the known error says. In our repeats of gradients over 0.3 × 10²¹ V/m² that passed our other checks, our DFT code's and VASP's sizes differed by over a quarter at 17 of 48 sites of Ni and 12 of 44 of Ir, against 4% of all others.", "The gradients are those of the magnetic state, whose order, uneven filling of the orbitals or slight distortion can give a site a gradient or an asymmetry that the structure's symmetry forbids. Where it makes a site's atoms differ, the largest is given. An NQR line leaves out the hyperfine field of that order, which would split it.", "The remaining notes are on the crystal's structure and ground state.", "r²SCAN can give a metal moments that are too large, or that the real one lacks, and can choose the wrong order."], "caution": "Some of these results are doubtful; see the notes after them.", "structure": {"cell": {"a": 3.982, "c": 6.748}, "sites": [["Pd", "4d", 0, 0.5, 0.25], ["Ni", "2a", 0, 0, 0], ["Al", "2b", 0, 0, 0.5]], "relaxed_in": "r²SCAN", "starting_structure": "a calculated one from the Alexandria database"}, "values": {"sites": {"Pd": {"Vzz_1e21_V_per_m2": 5.06, "asymmetry": 0.0, "isotope": "105Pd", "quadrupole_coupling_size_MHz": 80.8, "highest_NQR_line_MHz": 24.2}, "Ni": {"Vzz_1e21_V_per_m2": 0.4, "asymmetry": 0.68, "isotope": "61Ni", "quadrupole_coupling_size_MHz": 1.55, "highest_NQR_line_MHz": 0.833}, "Al": {"Vzz_1e21_V_per_m2": -0.43, "asymmetry": 0.17, "Vzz_axis": "along c", "isotope": "27Al", "quadrupole_coupling_size_MHz": 1.53, "highest_NQR_line_MHz": 0.456}}}, "ground_state": {"method": "r²SCAN", "program": "our DFT code", "energy_above_hull_meV_per_atom": 77, "magnetic_order": "antiferromagnetic"}, "notes_on_the_results": {"notes": ["By Löwdin's projections, Al's p orbital along the axis of Vzz holds 0.80 electrons, and the two across it 0.76 each on average. These counts move charge from anions to cations, so they compare only between sites with like neighbours, and to about 0.03 electron. In our tests an imbalance of under 0.2 electron followed the gradient poorly.", "At Pd and Ni, a coarser mesh of k-points may change the gradient by up to a quarter, or by 0.04 × 10²¹ V/m² where it is small.", "The remaining notes are on the crystal's structure and ground state.", "In its magnetic order, a distortion strains the crystal by up to 0.2%, which is averaged out in the structure that is given."]}, "run_times": {"this_property": ["Our DFT code, r²SCAN single point with electric field gradients, 2 runs (8 atoms, spin-polarised): 64 s (1,694 k-points) and 1.8 min (4,050 k-points) on 16 vCPUs (AMD EPYC).", "Our DFT code, r²SCAN single point (8 atoms, 2,304 k-points, spin-polarised): 96 s on 16 vCPUs (AMD EPYC).", "Together these used 72 vCPU-minutes."]}}